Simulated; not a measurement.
{"formula": "Sc3In3ZrSe8", "space_group": "R-3m", "property": "point defect", "of": {"defect": "Hf on Sc's site"}, "method": {"name": "HSE06 supercell at one k-point, with the atoms held where r²SCAN+rVV10 left them after a search in PBEsol, and corrected for its size", "program": "VASP 6.6.1, with our DFT code for the band gap and the permittivities, our DFT code for the step to the valence-band top, and pydefect 0.10.1 for the correction", "known_error": "Twenty donors' levels were 0.13 eV from measured ones on average, but the eight deeper than 0.1 eV were 0.3 off and the worst 1.2; those tests had no host whose gap r²SCAN closes. Any check of this hybrid's levels against measurement, here or in the notes, used r²SCAN's step from the supercell's highest filled level to the valence-band top. None was repeated with the hybrid's own step, which is used here. That step is calculated in our DFT code, and is taken to be the same in VASP."}, "notes": ["Charges from +1 to −1 were calculated, in a supercell of 60 atoms whose images lie 11.7 Å apart. There, at one mean-value k-point, away from Γ, VASP relaxed ten defect structures with PBEsol, and then, with r²SCAN+rVV10, the best at each charge that the defect held. A relaxation stops, often at its first step in the second functional, once it is predicted to gain under 4 meV more in the first or 8 meV in the second, and that gain is counted. One that runs out of steps may have up to 50 meV left. The size correction (after Kumagai and Oba) uses a static permittivity of 26 to 39 by axis, from our DFT code's perturbation theory with r²SCAN. That functional gives this crystal next to no gap, so the permittivity is a rough one, from a coarse k-mesh that avoids the points of high symmetry, and with the response to a field in HSE06.", "Only the nearest neighbours are listed, so longer bonds may be left out.", "Spin–orbit coupling is left out, though it is strong in the 5d shell of Hf, so any level or spin that involves that shell is less sure."], "caution": "Some of these results are doubtful; see the notes after them.", "structure": {"cell": {"a": 7.719, "c": 22.773}, "sites": [["Sc", "9d", 0.5, 0, 0.5], ["In", "9e", 0.5, 0, 0], ["Zr", "3b", 0, 0, 0.5], ["Se", "6c", 0, 0, 0.2335], ["Se", "18h", 0.1662, 0.8338, 0.568]], "relaxed_in": "r²SCAN+rVV10", "starting_structure": "a calculated one from the Alexandria database"}, "values": {"host_band_gap_eV": 0.29, "stable_charges": [1, 0], "further_charges_may_be_stable": true, "transition_levels": [{"charges": "+1/0", "above_valence_band_eV": null, "below_conduction_band_eV": null}]}, "ground_state": {"method": "r²SCAN+rVV10", "program": "our DFT code", "energy_above_hull_meV_per_atom": 26, "magnetic_order": "none"}, "notes_on_the_results": {"notes": ["VASP then ran HSE06 on three of the defect's structures and on the perfect cell, with the atoms held. Those are the states that were stable in r²SCAN or might become so, with any other spin that lay lowest in PBEsol but that neither of the two could hold, and the hybrid hasn't tested any other charge. The valence-band top is the perfect cell's highest level, moved by HSE06's own step from its k-point to the true top, and the gap of 0.3 eV is HSE06's by our DFT code. The step from the perfect cell's highest filled level to the valence-band top is 0.70 eV, by two HSE06 runs in our DFT code on r²SCAN+rVV10's structures: the perfect supercell at its one k-point, and the crystal's own cell on a k-mesh. Having only one k-point shifts that level, usually downwards through the exact exchange, and counting the step from it cancels that error.", "A carrier that is widely spread in r²SCAN isn't shown to be localised in the hybrid. In so small a cell its exchange with itself and the size correction then make its level too deep, so that isn't settled.", "As the Fermi level rises through the gap, the defect's charge goes from +1 to 0. (+1/0) isn't settled, and came out 0.17 eV above the valence-band top and 0.12 eV below the conduction-band bottom. No negative state was found to be stable in the gap (though the crossing (0/−1) lies only 0.25 eV inside the conduction band).", "Counting from the valence-band top, the study from r²SCAN+rVV10's energies, in the same gap, has (+1/0) shallow, about 0.012 eV from the conduction-band bottom by a hydrogen-like model.", "At a charge of +1, it has 6 Se at 2.68 Å, where Sc had 6 Se at 2.71 Å. At a charge of 0, with one unpaired electron and 75% of the atoms' spin on two Zr and one Hf, it has 6 Se at 2.68 Å, where Sc had 6 Se at 2.71 Å.", "Where Hf has a partly filled d or f shell, its levels are less sure, since its structures and spins come from semilocal functionals, and a hybrid too can misplace such a shell. At a charge of −1 the extra electrons spread widely from each of the search's usual starting structures that settled in PBEsol, whose conduction band lies too low. A DX centre isn't ruled out.", "The remaining notes are on the crystal's structure and ground state.", "The ground state's bands, in r²SCAN+rVV10, touch or overlap only slightly, and that functional can close a real gap."]}, "run_times": {"this_property": ["Our DFT code, r²SCAN single point, 2 runs (15 atoms): 10 s (25 k-points) and 17 s (100 k-points) on 4 vCPUs (AMD EPYC).", "Our DFT code, r²SCAN single point (15 atoms, 245 k-points): 9 s on 16 vCPUs (AMD EPYC).", "Our DFT code, r²SCAN single point with band energies, 2 runs (15 atoms, 4×4×4 k-mesh): 11 s (bands at 51 k-points) and 30 s (bands at 249 k-points) on 16 vCPUs (AMD EPYC).", "Our DFT code, r²SCAN single point with band energies, 2 runs (15 atoms, 4×4×4 k-mesh): 16 s (bands at 7 k-points) and 23 s (bands at 17 k-points) on 4 vCPUs (AMD EPYC).", "Our DFT code, HSE06 single point with band energies, 2 runs (15 atoms, 50 k-points): 2.0 min (bands at 1 k-point) and 4.1 min (bands at 3 k-points) on 16 vCPUs.", "Our DFT code, r²SCAN single point with band energies (15 atoms, 4×4×4 k-mesh, bands at 4 k-points): 20 s on 4 vCPUs (Intel Xeon).", "Our DFT code, r²SCAN DFPT permittivity and Born charges with their ground state (15 atoms, 25 k-points): 6.4 min on 16 vCPUs (Intel Xeon).", "Our DFT code, HSE06 DFPT permittivity and Born charges with their ground state (15 atoms, 25 k-points): 63 min on 32 vCPUs (Intel Xeon).", "Our DFT code, r²SCAN DFPT Γ-point phonons with their ground state (15 atoms, 25 k-points): 32 min on 16 vCPUs (Intel Xeon).", "pydefect, finite-size charge corrections, 14 runs: 2 to 4 s each on 4 vCPUs, summing to 37 s.", "Our DFT code, HSE06 single point of the perfect supercell for the step to the valence-band top (60 atoms, 1 k-point): 61 s on 16 vCPUs (Intel Xeon).", "Our DFT code, HSE06 single point with band edges for the step to the valence-band top (15 atoms, 64 k-points): 62 s on 16 vCPUs (Intel Xeon).", "Its runs, timed or not, include those on the perfect crystal, and the semilocal search for the defect's structures."]}}